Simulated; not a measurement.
{"formula": "HfTiCu2Sn4", "space_group": "P4mm", "property": "orbital make-up of the electronic states", "method": {"name": "r²SCAN, with Löwdin's projections of the states", "program": "our DFT code", "known_error": "In our tests on 61 crystals, our DFT code and VASP agreed within 0.05 eV on a centre and 1 point on a share nine times in ten, but another choice of orbitals often changes a share by 10 to 60% of itself, and typically moves a centre by 0.1 eV, or by 0.3 for an early metal's d and 0.7 for a metal's p."}, "notes": ["Our DFT code projects the states on free atoms' orbitals, made orthogonal by Löwdin's method, and our own script averages over energy, so counts and shares are approximate.", "A shell's centre is the mean energy of the middle 80% of its filled states, over all its element's atoms, and its marks are the means around their 10% and 90% points. Its count includes its share of the bonds, so a formally empty shell has one too.", "Energies are from the Fermi level, and states are counted down to −12 eV, or −17 for Hf 5d, Ti 3d, Sn 5s and Sn 5p. A shell may have gaps between its marks, so its centre is a mean and needn't be a level. Weight in a distant band can pull a mark far out, and the centre too.", "Densities of states are of both spins, and are converged to about 5%, except beside narrow peaks and in dips. Those at the Fermi level are averaged over about 0.1 eV, so beside a steep edge they take in its tail.", "The rest of the states lies in shells that aren't named, such as most elements' outer s, or in no orbital, as between the atoms. Most metals' empty p shells aren't projected on, so their neighbours' counts and shares take in part of that weight.", "These states are calculated without spin–orbit coupling, which would split Hf 5d and Sn 5p.", "The remaining notes are on the crystal's structure and ground state.", "r²SCAN puts grey tin, the reference for Sn, about 0.1 eV per atom too far below white tin, the metal (against the real difference in Mehl et al., arXiv:2010.07168). So a metal's formation energy can be about 0.1 eV too high for each Sn atom, as our fit to measured intermetallics also finds, with a wide scatter. That changes its energy above the hull only where elemental Sn is a competing phase."], "values": {"filled_shells": {"Hf 5d": {"electrons_per_atom": 3.3, "centre_eV": -2.36, "lower_mark_eV": -6.8, "upper_mark_eV": -0.4}, "Ti 3d": {"electrons_per_atom": 3.0, "centre_eV": -1.47, "lower_mark_eV": -4.7, "upper_mark_eV": -0.2}, "Cu 3d": {"electrons_per_atom": 9.7, "centre_eV": -3.38, "lower_mark_eV": -4.3, "upper_mark_eV": -2.3}, "Sn 5s": {"electrons_per_atom": 1.4, "centre_eV": -7.76, "lower_mark_eV": -10.5, "upper_mark_eV": -2.9}, "Sn 5p": {"electrons_per_atom": 2.9, "centre_eV": -3.41, "lower_mark_eV": -7.6, "upper_mark_eV": -0.9}}, "states_at_the_fermi_level_per_eV_per_atom": 0.56, "mean_states_per_eV_per_atom_in_ranges_from_the_fermi_level": {"−1.5 to 0 eV": 0.53, "−0.3 to 0 eV": 0.58, "0 to 0.3 eV": 0.39, "0 to 1.5 eV": 0.52}, "shares_at_the_fermi_level_percent": {"Ti 3d": 38, "Sn 5p": 24, "Hf 5d": 22, "Cu 3d": 5, "Sn 5s": 3, "the rest": 8}, "states_at_the_fermi_level_per_eV_per_atom_of_its_element": {"Hf 5d": 0.98, "Ti 3d": 1.7, "Cu 3d": 0.12, "Sn 5s": 0.036, "Sn 5p": 0.27}}, "structure": {"cell": {"a": 4.121, "c": 9.039}, "sites": [["Hf", "1a", 0, 0, 0], ["Ti", "1b", 0.5, 0.5, 0.5009], ["Cu", "2c", 0.5, 0, 0.7468], ["Sn", "1a", 0, 0, 0.57], ["Sn", "1b", 0.5, 0.5, 0.9245], ["Sn", "2c", 0.5, 0, 0.2567]], "relaxed_in": "r²SCAN", "starting_structure": "a calculated one from the Open Quantum Materials Database"}, "ground_state": {"method": "r²SCAN", "program": "our DFT code", "energy_above_hull_meV_per_atom": 51, "magnetic_order": "none"}, "notes_on_the_results": {"notes": ["Within 1.5 eV of the Fermi level the density of states, per eV and atom and averaged over about 0.1 eV, is highest (1.17) at +1.25 eV. It stays above half of that from +1.07 to +1.48 eV. Within 1.5 eV of the Fermi level it is lowest (0.28) at +0.40 eV."]}, "run_times": {"this_property": ["Our DFT code, r²SCAN single point with density of states (8 atoms, 324 k-points, 2,048-point k-mesh for the density of states): 74 s on 16 vCPUs (Intel Xeon)."]}}